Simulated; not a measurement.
{"property": "XPS core-level shifts at a defect", "host": "wurtzite GaN", "formula": "GaN", "space_group": "P6_3mc", "defect": "As on a site of N next to an interstitial Ga", "symbol": "As_N–Ga_i(+3)", "charge": 3, "series": ["Core-level shifts of As in wurtzite GaN", "Core-level shifts of the host's atoms around a guest on a site of N next to an interstitial Ga in wurtzite GaN"], "method": "Every value is calculated by DFT, and not measured, in the plane-wave PAW program VASP 6.6.1. The cell has 156 sites, on a lattice from r²SCAN in our DFT code, with one mean-value k-point, a cutoff of 410 eV, a finer grid for the density than usual and the PAW files As_GW, Ga_d_GW and N. The start is the lowest state of this charge in an earlier search of many sites, shapes and spins, in r²SCAN and HSE06. Its relaxation is in the meta-GGA r²SCAN, as a closed shell. That state's bonds, charges and core levels are used to choose at most three atoms, within 5.5 Å of the defect. On that structure, r²SCAN, the screened hybrid HSE06 and the GGA PBEsol give each one's binding energy as the difference of two total energies (ΔSCF), without and with a whole core hole. Its electron leaves the cell, the valence electrons relax, and the atoms and the other core electrons are held. The hole has no spin, and there is no spin–orbit coupling. Such an energy holds a constant of the PAW file, so only its shift is given, from a reference in the same supercell. Our own code aligns each cell with the perfect one by its far atoms' core levels, and takes out the potential of a charged defect's images, as Kumagai and Oba's point charges (Phys. Rev. B 89, 195205) in the crystal's calculated static permittivity. Bader charges are from critic2, with the smooth valence density summed in the whole density's basins, so they can differ from all-electron ones. The warm-ups start from neutral atoms' density, which in a charged cell draws a harmless warning from VASP's mixer (BRMIX).", "definitions": "A positive shift is to a higher binding energy. It's that between two peaks of one sample, with one Fermi level, in the limit of few defects. A defect that moves the Fermi level also moves all the peaks together, which isn't counted. A charged defect's own potential is counted, with no screening by free carriers or by a nearby defect of the other sign. The initial-state part is from the Kohn–Sham core level in the ground state, and the screening part is the rest, which is negative where the electrons screen the hole better than at the reference. The final state is the one that an SCF with a closed shell reached, and there are no satellites, widths or intensities. Few atoms lie beside a dilute defect, so a shift doesn't show that its peak could be seen. A small v is a vacancy.", "lab_check": "This method missed its lab check, whose mark was a mean miss of 25%. On 36 shifts of a host's atom with one or two known bonds changed, r²SCAN's mean miss was 0.63 eV, or 56% of the measured shifts' mean size (59% in HSE06 and 52% in PBEsol). Of the 34 that were measured at 0.3 eV or more, it gave 33 the right sign and 1 almost no shift, but it gave the smaller shift of Si–H in silicon the wrong sign. All are lines of O, C, Si, Ge or As, so no metal's line was checked, and none was measured at a lone defect in a bulk crystal. They are of the same bond at a surface, at an interface or in a film, where its strain, screening and charge differ. Our shift was too large in 13 of the 14 where our defect was charged (mostly O–H), and too small in 15 of the 22 where it was neutral. On 6 shifts between two forms of a guest, mostly in heavily doped or implanted samples, r²SCAN's mean miss was 2.55 eV (89%), with every sign right. Most of that miss is from two shifts in SiO₂ between forms of opposite charge, which it made about 2.5 times too large.", "known_error": "In our tests in r²SCAN, a cell about twice as large moved 35 shifts at 16 charged defects by a mean 0.02 eV (1.5% of their mean size) and at most 0.08, and 12 shifts at 6 neutral ones by a mean 0.04 eV (6%) and at most 0.15, at a deep defect in silicon. A cutoff of 600 eV with harder PAW files for the light elements moved 20 shifts by a mean 0.01 eV (0.7%). Like atoms' core levels in the perfect cells differ by up to 0.04 eV, and mostly by under 0.01, so a shift of under 0.1 eV means little. Searching 61 defects again, with three times the random moves, found a lower state at 7 of their 183 stable charges (4%).", "notes": ["This PAW file for As freezes the shallow 3d shell that holds the hole, which can put its shifts off, above all beside O or F. "], "lines": [{"line": "As 3d", "atom": "As1", "which": "the defect's own As", "neighbours_in_r²SCAN": "5 Ga at 2.29 to 2.46 Å", "Bader_charge_in_r²SCAN_e": -0.93, "against": "the line of As_Ga(+2) in the same crystal", "shift_eV": {"r²SCAN": -3.31, "HSE06": -3.33, "PBEsol": -2.99}, "agreement_between_methods": "The three methods agree on the sign. They span 0.34 eV, or 11% of their mean size.", "parts_in_r²SCAN_eV": {"initial_state": -3.25, "screening": -0.06}, "alignment_and_images_included_in_r²SCAN_eV": 0.46, "reference_sites_in_r²SCAN": [{"neighbours": "4 N at 1.83 to 1.84 Å", "Bader_charge_e": 2.1}]}, {"line": "Ga 2p", "atom": "Ga2", "which": "part of the defect itself, on no site of Ga's own or sharing one", "neighbours_in_r²SCAN": "3 N at 1.96 to 1.98 Å, 6 Ga at 2.45 to 2.62 Å and 1 As at 2.46 Å", "Bader_charge_in_r²SCAN_e": 1.4, "against": "the line of Ga in the perfect crystal", "shift_eV": {"r²SCAN": 2.57, "HSE06": 2.69, "PBEsol": 2.44}, "agreement_between_methods": "The three methods agree on the sign. They span 0.25 eV, or 10% of their mean size.", "parts_in_r²SCAN_eV": {"initial_state": 3.0, "screening": -0.43}, "alignment_and_images_included_in_r²SCAN_eV": 1.13, "reference_sites_in_r²SCAN": [{"neighbours": "4 N at 1.95 Å", "Bader_charge_e": 1.61}]}, {"line": "N 1s", "atom": "N5", "which": "the N whose bonds the defect changes most, or one of several such, which is on or near a site of its own, 2.0 Å from the nearest part of the defect", "neighbours_in_r²SCAN": "5 Ga at 1.98 to 2.11 Å", "Bader_charge_in_r²SCAN_e": -1.63, "against": "the line of N in the perfect crystal", "shift_eV": {"r²SCAN": 1.75, "HSE06": 1.82, "PBEsol": 1.68}, "agreement_between_methods": "The three methods agree on the sign. They span 0.14 eV, or 8% of their mean size.", "parts_in_r²SCAN_eV": {"initial_state": 1.99, "screening": -0.24}, "alignment_and_images_included_in_r²SCAN_eV": 1.09, "reference_sites_in_r²SCAN": [{"neighbours": "4 Ga at 1.95 Å", "Bader_charge_e": -1.61}]}], "structure_in_r²SCAN": {"shape": "One As lies on a 4-fold site of N, with 5 Ga at 2.29 to 2.46 Å. One Ga lies between the sites, with 3 N at 1.96 to 1.98 Å, 6 Ga at 2.45 to 2.62 Å and 1 As at 2.46 Å. Those two atoms are 2.46 Å apart.", "largest_force_eV_per_Å": 0.02, "triplet_above_the_closed_shell_at_this_structure_and_k_point_eV": 2.77, "nearest_and_most_shifted_atoms": {"columns": "atom, x, y and z (Å from the defect's middle), Bader charge (e), and initial-state shift (eV; As 3d, Ga 2p and N 1s) from its own site in the perfect crystal, or for one of the defect's own atoms from its reference", "rows": ["As1 -0.733 0.428 -0.893 -0.93 -3.25", "Ga2 0.734 -0.428 0.893 +1.40 +3.00", "N3 -0.709 -1.441 1.758 -1.63 +1.94", "N4 0.894 1.326 1.763 -1.63 +1.93", "N5 2.316 -1.334 1.655 -1.63 +1.99", "Ga6 -2.605 1.502 -0.118 +1.46 +1.27", "Ga7 -0.727 0.423 -3.210 +1.48 +1.24", "Ga8 -0.886 -1.830 -0.293 +1.40 +2.07", "Ga9 1.156 1.674 -0.286 +1.40 +2.05", "Ga10 2.562 -1.471 -0.416 +1.58 +1.81", "Ga11 -0.941 0.535 2.497 +1.57 +1.98", "Ga12 0.848 -2.493 2.491 +1.59 +1.55", "Ga13 2.585 0.515 2.493 +1.60 +1.54", "N14 0.877 -2.400 -0.881 -1.59 +1.47", "N15 2.536 0.450 -0.885 -1.59 +1.47", "N16 -2.373 1.372 -3.534 -1.59 +0.92"]}, "references": {"As_Ga(+2)": "One As lies on a 4-fold site of Ga, with 4 N at 1.83 to 1.84 Å."}, "primitive_cell_Å": ["3.1839 0.0000 0.0000", "-1.5920 2.7574 0.0000", "0.0000 0.0000 5.1846"], "supercell_matrix": [[3, -1, 1], [-2, -3, 2], [1, -2, -2]], "nearest_image_Å": 12.6}, "run_times": ["r²SCAN relaxation in VASP, with core levels and a triplet's single point, 2 runs (156 to 157 atoms): 820 to 1,313 s each on 16 vCPUs (AMD EPYC, Intel Xeon).", "r²SCAN relaxation of the perfect cell in VASP, with core levels (156 atoms): 701 s on 16 vCPUs (AMD EPYC).", "r²SCAN single point in VASP, and its Bader charges in critic2, 3 runs (156 to 157 atoms): 484 to 605 s each on 16 vCPUs (AMD EPYC).", "r²SCAN single points without a core hole and with each, in VASP, from a semilocal warm-up, 4 runs (156 to 157 atoms): 970 to 6,645 s each on 16 vCPUs (AMD EPYC).", "HSE06 single point without a core hole, in VASP, from a semilocal warm-up, 3 runs (156 to 157 atoms): 2,065 to 3,015 s each on 16 vCPUs (AMD EPYC).", "HSE06 single point with a core hole, in VASP, from a semilocal warm-up, 6 runs (156 to 157 atoms): 1,604 to 3,018 s each on 16 vCPUs (AMD EPYC, Intel Xeon).", "PBEsol single points without a core hole and with each, in VASP, from a semilocal warm-up, 4 runs (156 to 157 atoms): 443 to 1,189 s each on 16 vCPUs (AMD EPYC).", "PBEsol single point without a core hole, in VASP, from a semilocal warm-up (156 atoms): 181 s on 16 vCPUs (Intel Xeon)."]}